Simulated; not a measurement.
{"formula": "BaCaLa", "space_group": "P4/nmm", "property": "magnetic moments under pressure", "method": {"name": "r²SCAN, from cells of slightly less and more volume with the shape and atoms relaxed, at 0 K", "program": "dft", "known_error": "In our tests of r²SCAN on three strongly magnetic metals, the net moment's fall with pressure was within 12% of the measured one in two of them, but three times too small in YFe₂, and in 29 crystals whose d ln m/d ln V was 1 or more, another meta-GGA found no magnetic order in half, and typically differed by a factor of two in the rest."}, "caution": "Some of these results are doubtful; see the notes after them.", "values": {"log_moment_slope_with_log_volume": null, "hydrostatic_bulk_modulus_GPa": null}, "structure": {"origin_choice": 2, "cell": {"a": 4.05, "c": 17.767}, "sites": [["Ba", "2c", 0.25, 0.25, 0.1038], ["Ca", "2c", 0.25, 0.25, 0.7179], ["La", "2c", 0.25, 0.25, 0.4338]], "relaxed_in": "r²SCAN", "starting_structure": "a calculated one from the Alexandria database"}, "ground_state": {"method": "r²SCAN", "program": "dft", "energy_above_hull_meV_per_atom": 34, "magnetic_order": "antiferromagnetic"}, "notes_on_the_results": {"notes": ["Under pressure the cell's shape doesn't follow smoothly, so the numbers that follow may be far off, and don't count as results. With 2% less and more volume (steps of 0.02 in ln V), and the shape and atoms relaxed, in the same magnetic order, the pressure changes by +0.33 and −0.31 GPa, which is a bulk modulus of 16.0 GPa. Each 1% of volume changes a by 0.41% and c by 0.19%. The integral of the spin density's size, which is 0.57 μB per atom, changes by −1.38% when squeezed and by +1.30% when stretched, so d ln m/d ln V is 0.67.", "The remaining notes are on the crystal's structure and ground state.", "The crystal's relaxation began in space group Pmmn with 6 atoms in the primitive cell, and ended within 0.03 Å of the higher symmetry of space group P4/nmm.", "DFT often gives a metal weak moments that the real one lacks, so this one's may not be real."]}, "run_times": {"this_property": ["r²SCAN relaxation in a fixed cell, 8 runs (12 atoms, 144 k-points, spin-polarised): from 2.2 min (3 steps) to 3.5 min (2 steps) on 16 vCPUs (Intel Xeon), summing to 23 min."]}}